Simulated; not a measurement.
{"material": "amorphous SiO₂/largely crystalline HfO₂ with an oxide layer of Tl, at 3.6×10¹⁴ cations/cm²", "family": "thinner and thicker dipole layers between amorphous silica and largely crystalline hafnia", "design": {"dopant": "Tl", "codopant": null, "share": 50, "cations": 4}, "added_cations_1e14_per_cm2": {"Tl": 3.63}, "method": "Learned potentials made this structure. NEP89 quenched the two films, and PET-MAD relaxed them, and then, with every mass set to 25 u, melted the middle of the stack at 5000 K, held it at 3200 K for 4.5 ps, cooled it to 1400 K in 9 ps and then to 100 K, and relaxed it. r²SCAN at 500 eV (PAW, Γ point, dipole correction) then relaxed it for up to 12 steps, towards 0.12 eV/Å. Atoms tagged 0 stayed where the potentials put them, and those tagged 2 moved as one body. The undoped stacks' and crystalline oxides' values were calculated beforehand in the DFT code, with the same PAW files. A threshold shift is the vacuum step of a blank, which is the same stack with a layer of HfO₂, less this stack's. The blank's layer has as many cations as this one. What HSE06 adds to the blank is taken from a blank with eight. No cell was tested for whether bonds still join the silica to the hafnia.", "check_against_measurements": "At this dose the method failed its check. With La, Al and Y, mean shifts from the blank were 0.165 V off, where predicting no shift gives 0.166, though the three came out in the measured order. From the stack with no layer, which wasn't the check's zero, they were 0.05 V off. The measured values were interpolated or scaled from other doses, and the other elements and quantities are unchecked at this one. No measured shift was compared for Tl.", "limits": "There is no silicon channel, gate metal or fixed charge, and the layer was put at the interface by hand. The potentials have no explicit long-range electrostatics. PET-MAD's energies favour large dipoles more than r²SCAN's do, so it probably exaggerates differences between layers. The slab's free faces can set its gap. The melt's height is fixed by an assumed volume for each oxide, which the added thickness mostly repeats.", "note": "This is one small glass. Its step scatters from glass to glass by 0.6 to 1.2 V, depending on the layer, so only the mean of many is a prediction. A state's shares are as the DFT code divides it among the atoms, and another division would give other shares.", "zero_of_the_shifts": "The blank only adds HfO₂ to HfO₂, which should shift nothing, yet its vacuum step lies 0.21 ± 0.05 V from that of the stack with no layer, for an unknown cause. So the zero of these shifts is unsure by about that much, and those from the blank were mostly more negative than the measured ones.", "threshold_shift_of_all_cells_V": {"mean": -0.675, "standard_error": 0.078, "cells": 127, "mean_from_the_stack_with_no_layer": -0.463}, "r2SCAN": {"vacuum_step_hafnia_less_silica_eV": -0.675, "slab_gap_eV": 3.632, "highest_filled_state_shares": {"Si": 0.0, "O": 0.95, "Hf": 0.05, "Tl": 0.0}, "lowest_empty_state_shares": {"Si": 0.01, "O": 0.35, "Hf": 0.08, "Tl": 0.56}, "threshold_shift_V": -1.26, "largest_force_left_eV_per_angstrom": 0.104, "dopants": {"Tl": {"effective_coordination_number": 2.98, "oxygen_bond_angstrom": 2.53, "share_of_its_oxygens_on_Si": 0.5, "share_of_its_oxygens_on_Hf": 0.67}}, "Si_O_Si_bridges": 46, "oxygens_on_one_Si": 4, "O_O_bonds": 0}, "structure_from_the_learned_potentials": {"cell_angstrom": [10.5, 10.5, 28.0], "elements": "Si O O O O Si Si O O O Si O Si O O Si Si O Si Si O O O O O O O Si O O Si O O O O O O O Si O Si Si O O Si O Si O O O O Si O O O O Si O O O Si O O Si O O Si O O Si Si Si O Hf Hf O O O O O O O O Hf O Hf O O O O O Hf O Hf O Hf O O O O O Hf Hf O O Hf Hf O O O O O Hf Hf O O O O Hf Hf O O O O Hf Hf O O O O Hf Hf O O Hf Hf O Hf Hf O O O Hf O Tl Tl O O Tl Tl", "tags": "000001011011011100101010101100101100001101100101011011011110000110100100221222121111112221212121122121112212111222111122122112111222222112212211111111", "positions_angstrom": [[2.89, 8.423, 5.849], [7.888, 6.806, 6.197], [8.286, 2.009, 7.176], [9.665, 8.575, 5.701], [4.387, 8.602, 5.274], [9.403, 9.808, 11.838], [6.776, 9.222, 8.731], [4.326, 3.455, 9.885], [0.011, 4.375, 12.556], [8.072, 8.752, 7.867], [10.004, 7.986, 14.229], [0.13, 5.806, 10.358], [1.938, 3.24, 6.916], [8.181, 0.428, 11.914], [6.664, 7.512, 12.396], [9.146, 5.294, 9.922], [1.843, 8.073, 8.39], [3.144, 2.26, 6.436], [8.218, 7.206, 11.945], [1.388, 6.0, 6.391], [7.215, 0.056, 9.491], [4.971, 0.527, 5.684], [0.951, 7.585, 14.831], [1.742, 9.541, 5.492], [9.016, 3.746, 10.336], [8.966, 5.626, 8.386], [8.045, 5.999, 10.89], [9.489, 3.222, 11.839], [0.643, 9.047, 7.849], [0.4, 2.81, 6.612], [0.543, 1.092, 10.144], [2.182, 4.626, 6.153], [4.22, 7.682, 11.521], [8.283, 3.119, 12.858], [7.006, 9.18, 5.439], [5.868, 2.868, 6.128], [1.496, 6.551, 7.922], [10.315, 5.756, 6.093], [2.959, 6.966, 10.798], [6.189, 8.143, 9.804], [8.16, 8.385, 6.272], [6.852, 0.488, 11.0], [6.18, 1.959, 10.696], [10.125, 0.452, 6.221], [8.85, 5.644, 6.762], [2.12, 1.118, 10.123], [0.329, 9.528, 6.311], [2.186, 8.126, 9.961], [4.987, 1.571, 8.188], [10.438, 2.003, 11.397], [3.295, 5.746, 9.774], [9.874, 1.693, 7.193], [0.049, 10.148, 10.772], [5.737, 9.939, 11.62], [2.157, 7.042, 5.414], [8.68, 8.522, 11.15], [5.701, 8.312, 11.344], [1.996, 3.961, 11.042], [9.335, 6.889, 13.075], [5.635, 9.435, 7.604], [4.702, 1.822, 6.595], [6.578, 3.609, 8.49], [3.113, 8.473, 7.466], [1.011, 5.145, 11.551], [9.993, 9.383, 13.293], [1.97, 3.516, 8.501], [2.883, 4.137, 9.708], [10.328, 1.296, 8.678], [8.047, 4.34, 6.298], [5.552, 2.611, 9.298], [7.188, 3.207, 7.02], [5.518, 9.542, 5.99], [3.418, 2.17, 20.899], [10.417, 0.699, 22.292], [1.577, 7.619, 17.23], [6.914, 2.169, 20.903], [5.163, 4.657, 22.668], [5.169, 7.098, 22.719], [6.794, 8.86, 17.111], [5.17, 9.906, 22.665], [10.418, 1.179, 17.066], [8.63, 6.075, 18.762], [8.64, 8.83, 19.004], [3.4, 10.174, 18.559], [3.431, 6.363, 16.857], [10.399, 5.019, 18.552], [10.415, 4.697, 20.712], [10.412, 7.42, 20.906], [10.423, 9.948, 20.707], [8.662, 0.845, 18.882], [1.67, 9.903, 22.663], [5.145, 7.573, 17.431], [3.415, 4.698, 20.713], [3.387, 4.99, 18.523], [10.416, 2.172, 20.905], [6.907, 4.996, 18.536], [10.444, 8.892, 17.14], [3.416, 7.418, 20.909], [8.664, 4.657, 22.667], [8.668, 3.554, 19.045], [6.92, 7.416, 20.9], [1.667, 2.286, 17.487], [8.613, 7.618, 17.265], [1.681, 6.117, 18.704], [1.67, 1.845, 22.715], [3.418, 0.699, 22.29], [5.166, 2.274, 17.472], [8.662, 7.101, 22.726], [6.842, 6.386, 16.981], [3.43, 8.83, 17.053], [6.919, 1.16, 17.057], [3.422, 9.943, 20.708], [6.916, 5.95, 22.296], [8.664, 3.287, 21.194], [5.152, 3.547, 19.026], [5.128, 8.794, 19.063], [3.385, 3.609, 17.04], [10.424, 3.63, 17.059], [6.915, 0.701, 22.294], [8.665, 8.537, 21.191], [5.157, 0.82, 18.857], [1.663, 4.653, 22.667], [8.67, 9.91, 22.659], [5.119, 6.086, 18.819], [8.662, 2.284, 17.49], [1.665, 8.534, 21.191], [8.795, 7.937, 15.282], [1.688, 8.798, 19.0], [1.676, 0.841, 18.882], [5.164, 1.85, 22.721], [5.165, 3.289, 21.194], [5.169, 8.535, 21.192], [1.66, 7.095, 22.721], [6.916, 9.946, 20.71], [10.411, 5.949, 22.297], [6.914, 10.201, 18.58], [1.673, 3.57, 19.044], [1.667, 3.287, 21.192], [3.413, 5.948, 22.299], [10.377, 6.377, 17.02], [8.664, 1.85, 22.721], [6.917, 4.694, 20.712], [10.417, 10.214, 18.596], [6.929, 3.605, 17.057], [2.47, 5.38, 14.751], [2.754, 0.172, 12.118], [2.008, 6.367, 12.003], [3.408, 1.155, 17.045], [8.849, 4.86, 14.955], [6.187, 4.031, 12.552]]}, "structure_after_r2SCAN": {"cell_angstrom": [10.5, 10.5, 28.0], "elements": "Si O O O O Si Si O O O Si O Si O O Si Si O Si Si O O O O O O O Si O O Si O O O O O O O Si O Si Si O O Si O Si O O O O Si O O O O Si O O O Si O O Si O O Si O O Si Si Si O Hf Hf O O O O O O O O Hf O Hf O O O O O Hf O Hf O Hf O O O O O Hf Hf O O Hf Hf O O O O O Hf Hf O O O O Hf Hf O O O O Hf Hf O O O O Hf Hf O O Hf Hf O Hf Hf O O O Hf O Tl Tl O O Tl Tl", "tags": "000001011011011100101010101100101100001101100101011011011110000110100100221222121111112221212121122121112212111222111122122112111222222112212211111111", "positions_angstrom": [[2.89, 8.423, 5.849], [7.888, 6.806, 6.197], [8.286, 2.009, 7.176], [9.665, 8.575, 5.701], [4.387, 8.602, 5.274], [9.265, 9.933, 11.854], [6.776, 9.222, 8.731], [4.304, 3.519, 9.831], [-0.059, 4.442, 12.545], [8.072, 8.752, 7.867], [9.441, 8.313, 14.375], [0.146, 5.804, 10.332], [1.938, 3.24, 6.916], [8.069, 0.555, 11.862], [6.559, 7.545, 12.368], [9.141, 5.334, 9.934], [1.843, 8.073, 8.39], [3.144, 2.26, 6.436], [8.127, 7.296, 11.965], [1.388, 6.0, 6.391], [7.173, 0.076, 9.471], [4.971, 0.527, 5.684], [0.324, 8.006, 15.145], [1.742, 9.541, 5.492], [8.952, 3.797, 10.353], [8.966, 5.626, 8.386], [8.082, 6.086, 10.911], [9.425, 3.275, 11.861], [0.643, 9.047, 7.849], [0.4, 2.81, 6.612], [0.501, 1.125, 10.171], [2.182, 4.626, 6.153], [4.147, 7.737, 11.498], [8.222, 3.136, 12.866], [7.006, 9.18, 5.439], [5.868, 2.868, 6.128], [1.496, 6.551, 7.922], [10.315, 5.756, 6.093], [2.891, 6.996, 10.812], [6.161, 8.151, 9.791], [8.16, 8.385, 6.272], [6.754, 0.535, 10.955], [6.083, 1.99, 10.676], [10.125, 0.452, 6.221], [8.85, 5.644, 6.762], [2.08, 1.119, 10.151], [0.329, 9.528, 6.311], [2.125, 8.147, 9.964], [4.987, 1.571, 8.188], [10.406, 2.08, 11.393], [3.242, 5.78, 9.79], [9.874, 1.693, 7.193], [-0.026, 10.211, 10.844], [5.649, 9.976, 11.567], [2.157, 7.042, 5.414], [8.59, 8.615, 11.177], [5.623, 8.35, 11.311], [1.992, 3.975, 11.066], [9.105, 7.083, 13.235], [5.635, 9.435, 7.604], [4.702, 1.822, 6.595], [6.578, 3.609, 8.49], [3.113, 8.473, 7.466], [0.989, 5.153, 11.559], [9.674, 9.618, 13.379], [1.97, 3.516, 8.501], [2.85, 4.169, 9.714], [10.328, 1.296, 8.678], [8.047, 4.34, 6.298], [5.515, 2.647, 9.276], [7.188, 3.207, 7.02], [5.518, 9.542, 5.99], [2.416, 2.785, 20.927], [9.416, 1.314, 22.32], [0.638, 8.168, 17.28], [5.912, 2.784, 20.931], [4.161, 5.272, 22.697], [4.167, 7.713, 22.748], [5.848, 9.429, 17.107], [4.168, 10.521, 22.693], [9.415, 1.733, 17.108], [7.636, 6.691, 18.783], [7.653, 9.422, 19.013], [2.403, 10.763, 18.591], [2.492, 6.916, 16.937], [9.405, 5.584, 18.596], [9.413, 5.312, 20.74], [9.41, 8.036, 20.934], [9.421, 10.563, 20.736], [7.655, 1.434, 18.925], [0.669, 10.518, 22.691], [4.182, 8.15, 17.47], [2.413, 5.313, 20.741], [2.414, 5.573, 18.582], [9.414, 2.787, 20.934], [5.924, 5.586, 18.566], [9.462, 9.434, 17.171], [2.414, 8.033, 20.937], [7.662, 5.272, 22.695], [7.669, 4.157, 19.067], [5.918, 8.031, 20.928], [0.661, 2.852, 17.526], [7.654, 8.192, 17.278], [0.693, 6.689, 18.745], [0.668, 2.46, 22.743], [2.417, 1.314, 22.318], [4.168, 2.852, 17.518], [7.66, 7.716, 22.754], [5.872, 6.948, 16.978], [2.456, 9.394, 17.106], [5.916, 1.724, 17.08], [2.42, 10.558, 20.736], [5.914, 6.566, 22.324], [7.662, 3.902, 21.222], [4.153, 4.154, 19.05], [4.164, 9.403, 19.076], [2.39, 4.184, 17.083], [9.408, 4.191, 17.086], [5.913, 1.316, 22.322], [7.664, 9.152, 21.219], [4.161, 1.42, 18.892], [0.662, 5.268, 22.696], [7.668, 10.525, 22.687], [4.158, 6.692, 18.871], [7.66, 2.843, 17.534], [0.664, 9.149, 21.219], [8.07, 8.321, 15.22], [0.694, 9.414, 19.036], [0.679, 1.437, 18.916], [4.162, 2.465, 22.75], [4.163, 3.904, 21.222], [4.167, 9.15, 21.22], [0.658, 7.71, 22.749], [5.915, 10.562, 20.739], [9.409, 6.564, 22.325], [5.92, 10.777, 18.599], [0.667, 4.16, 19.063], [0.665, 3.902, 21.22], [2.411, 6.564, 22.327], [9.376, 6.894, 17.052], [7.662, 2.465, 22.749], [5.915, 5.31, 20.74], [9.425, 10.779, 18.621], [5.935, 4.174, 17.098], [1.777, 5.775, 14.904], [2.71, 0.324, 12.2], [1.955, 6.399, 12.019], [2.409, 1.728, 17.074], [7.96, 5.463, 15.18], [6.151, 4.04, 12.592]]}, "run_times": ["melt and quench of 2 cells with the learned potential PET-MAD, 64 runs (150 atoms): 1,851 to 4,333 s each on 4 vCPUs (AMD EPYC, Intel Xeon).", "r²SCAN relaxation, 127 runs (150 atoms): 107 to 1,980 s each on 16 vCPUs (AMD EPYC, Intel Xeon).", "HSE06 single point, 4 runs (150 atoms): 478 to 861 s each on 16 vCPUs (AMD EPYC, Intel Xeon)."]}